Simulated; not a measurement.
{"formula": "Ag2SiSe3", "space_group": "Cc", "property": "Seebeck coefficient against doping and temperature", "of": {"carriers": "holes"}, "method": {"name": "Boltzmann equation at a constant relaxation time, on r²SCAN's bands with spin–orbit coupling and without rVV10", "program": "The DFT code and BoltzTraP2 26.3.1", "known_error": "In our only tests with gaps over 1 eV in r²SCAN, on three oxides and TiCoSb, whose gaps reach 2.2 eV, it fell short of all 14 measured coefficients, typically by a third."}, "notes": ["BoltzTraP2 interpolated the bands from 240 k-points that symmetry leaves distinct, and misses further points near the edges by about 1 meV.", "Each mass is that of one parabolic band with as many holes and the same conductivity or Seebeck coefficient.", "The values without an axis are for grains of all orientations side by side. In so low a symmetry the axes are the conductivity's principal ones, which are found anew at each doping and temperature.", "While one sign of carrier conducts, the coefficient depends on how the relaxation time changes with energy, and not on its length. The second set of values has scattering in proportion to the density of states, which in doped crystals missed measurements by more, nearly always falling short, and sometimes had the wrong sign.", "The highest power factor is sought among the dopings of 10¹⁷ to 10²¹ per cm³ that give the coefficient the carriers' own sign, and leave the Fermi level within 0.5 eV of the gap.", "Doping only moves the Fermi level in the static crystal's bands, which is crude at 10²¹ per cm³. Phonon drag and polarons are left out, and whether the crystal can be so doped or so heated isn't calculated.", "The remaining notes are on the crystal's structure and ground state.", "r²SCAN+rVV10 puts Cu's and Ag's filled d levels too high, so such a compound's gap is typically 0.6 to 1.1 eV too narrow, and can close."], "caution": "Some of these results are doubtful; see the notes after them.", "structure": {"cell": {"a": 6.525, "b": 12.855, "c": 6.593, "beta": 91.05}, "sites": [["Ag", "4a", 0.1171, 0.1327, 0.1661], ["Ag", "4a", 0, 0.2659, 0.5], ["Si", "4a", 0.5052, 0.0734, 0.5328], ["Se", "4a", 0.1658, 0.439, 0.3517], ["Se", "4a", 0.1146, 0.2755, 0.8966], ["Se", "4a", 0.1638, 0.0666, 0.5377]], "relaxed_in": "r²SCAN+rVV10", "starting_structure": "a calculated one from the Open Quantum Materials Database"}, "values": {"net_doping_per_cm3": [1e+18, 1e+19, 1e+20, 1e+21], "seebeck_coefficient_microvolt_per_K": {"300 K": [663, 466, 273, 96], "600 K": [732, 533, 336, 139], "900 K": [760, 563, 365, 165]}, "seebeck_coefficient_with_scattering_by_density_of_states_microvolt_per_K": {"300 K": [564, 368, 188, 82], "600 K": [688, 490, 295, 121], "900 K": [627, 534, 338, 146]}, "seebeck_coefficient_by_axis_microvolt_per_K": {"best conducting": {"300 K": [676, 478, 285, 104], "600 K": [736, 538, 340, 139], "900 K": [759, 562, 363, 160]}, "second": {"300 K": [626, 429, 237, 95], "600 K": [714, 516, 320, 137], "900 K": [758, 563, 365, 174]}, "third": {"300 K": [678, 480, 286, 71], "600 K": [735, 537, 338, 139], "900 K": [764, 570, 371, 174]}}, "conductivity_over_relaxation_time_1e18_per_ohm_m_s": {"300 K": [0.015, 0.15, 1.4, 12], "600 K": [0.011, 0.11, 1.1, 9.4], "900 K": [0.0087, 0.087, 0.86, 7.6]}, "conductivity_over_relaxation_time_by_axis_1e18_per_ohm_m_s": {"best conducting": {"300 K": [0.026, 0.26, 2.5, 22], "600 K": [0.021, 0.21, 2.0, 18], "900 K": [0.016, 0.16, 1.6, 14]}, "second": {"300 K": [0.012, 0.11, 1.1, 6.4], "600 K": [0.0068, 0.067, 0.65, 5.1], "900 K": [0.0051, 0.051, 0.5, 4.4]}, "third": {"300 K": [0.0073, 0.073, 0.73, 6.3], "600 K": [0.0058, 0.058, 0.57, 5.0], "900 K": [0.0047, 0.047, 0.46, 4.1]}}, "undoped_seebeck_coefficient_microvolt_per_K": {"900 K": -701}, "undoped_seebeck_coefficient_with_scattering_by_density_of_states_microvolt_per_K": {"900 K": -793}, "undoped_seebeck_coefficient_by_axis_microvolt_per_K": {"best conducting": {"900 K": -786}, "second": {"900 K": -763}, "third": {"900 K": -508}}, "undoped_conductivity_over_relaxation_time_1e18_per_ohm_m_s": {"900 K": 0.001}, "undoped_conductivity_over_relaxation_time_by_axis_1e18_per_ohm_m_s": {"best conducting": {"900 K": 0.0013}, "second": {"900 K": 0.001}, "third": {"900 K": 0.00088}}, "undoped_carriers_of_each_sign_per_cm3": {"900 K": 9100000000000000.0}, "fermi_level_below_the_valence_band_top_eV": {"300 K": [-0.13, -0.07, 0.0, 0.08], "600 K": [-0.32, -0.2, -0.08, 0.06], "900 K": [-0.54, -0.36, -0.18, 0.02]}, "conductivity_mass_in_electron_masses": {"300 K": [1.9, 1.9, 2.0, 2.4], "600 K": [2.5, 2.6, 2.6, 3.0], "900 K": [3.2, 3.2, 3.3, 3.7]}, "seebeck_mass_in_electron_masses": {"300 K": [3.7, 3.7, 3.8, 3.4], "600 K": [3.2, 3.2, 3.1, 2.7], "900 K": [2.7, 2.7, 2.6, 2.4]}, "highest_power_factor_over_relaxation_time_1e10_W_per_m_K2_s": {"300 K": 15, "600 K": 20, "900 K": 21}, "doping_at_that_power_factor_per_cm3": {"300 K": 4e+20, "600 K": 6e+20, "900 K": 7e+20}, "seebeck_coefficient_at_that_power_factor_microvolt_per_K": {"300 K": 169, "600 K": 188, "900 K": 192}, "gap_of_these_bands_eV": 1.48}, "ground_state": {"method": "r²SCAN+rVV10", "program": "dft", "energy_above_hull_meV_per_atom": 10, "magnetic_order": "none"}, "notes_on_the_results": {"notes": ["The bands have a gap of 1.48 eV, against a gap of 1.49 eV without spin–orbit coupling.", "Within 0.3 eV of their top, the valence bands have maxima at a point near k = (0.43, 0, 0) (2 valleys) and at a point near k = (0.53, 0, 0.35) (2 valleys, in one spin–orbit branch, 0.23 eV lower). Here k is in the reciprocal axes of the conventional cell. Valleys with a barrier of under 15 meV between them count as one. Where the coupling parts the spins, a valley that is named for a point may lie beside it.", "At 900 K and light doping, the undoped crystal's own electrons and holes shrink the second set's values, which then hang on the gap.", "The undoped values hang on the gap, and the coefficient above all on the assumption that electrons and holes have the same relaxation time. At 900 K they hold only for a perfect crystal, since a real one's defects can outnumber so few carriers. At 900 K the coefficient can be tens of μV/K off, since the sums count no state over 18 kT from the Fermi level. At 300 and 600 K the gap is too wide for the sums to give them.", "The remaining notes are on the crystal's structure and ground state.", "The crystal's relaxation moved far from the starting structure."]}, "run_times": {"this_property": ["r²SCAN single point, 2 runs (12 atoms): 12 s (36 k-points) and 37 s (144 k-points) on 4 vCPUs (AMD EPYC).", "r²SCAN single point with band energies (12 atoms, 36 k-points, bands at 92 k-points): 15 s on 16 vCPUs (AMD EPYC).", "r²SCAN single point with band energies (12 atoms, 36 k-points, bands at 30 k-points): 27 s on 4 vCPUs (AMD EPYC).", "r²SCAN+SOC single point with band energies, 4 runs (12 atoms, 36 k-points): from 28 s (bands at 5 k-points) to 1.9 min (bands at 175 k-points) on 16 vCPUs (Intel Xeon), summing to 4.0 min.", "BoltzTraP2, band interpolation and Boltzmann transport (12 atoms, 18 bands, 240 irreducible k-points): 19 s on 4 vCPUs (AMD EPYC).", "BoltzTraP2, band interpolation and search for valleys (12 atoms, 18 bands, 240 irreducible k-points): 11 s on 4 vCPUs (AMD EPYC).", "Together these used 74 vCPU-minutes."]}}